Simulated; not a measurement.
{"formula": "YBO2Se", "space_group": "Cmc2_1", "property": "point defect", "of": {"defect": "N on Se's site"}, "method": {"name": "r²SCAN supercell at one k-point, searched from several starting structures in PBEsol, corrected for its size, and set against HSE06's band edges", "program": "VASP 6.6.1, with our DFT code for the band edges and the permittivity, and pydefect 0.10.1 for the correction", "known_error": "Twenty-four acceptors' levels were 0.26 eV from measured ones on average, and mostly too deep; formation energies were 0.5 eV off for Schottky and Frenkel pairs, nearly all in halides, and a like calculation of neutral oxygen vacancies was 0.8 eV off."}, "notes": ["Charges from +1 to −1 were calculated, in a supercell of 50 atoms whose images lie 9.7 Å apart. There, at one mean-value k-point, away from Γ, VASP relaxed eight defect structures with PBEsol, and then, with r²SCAN, the best at each charge that the defect held. A relaxation stops, often at its first step in the second functional, once it is predicted to gain under 4 meV more in the first or 8 meV in the second, and that gain is counted. One that runs out of steps may have up to 50 meV left. The size correction (after Kumagai and Oba) uses a static permittivity of 6.2 to 11.4 by axis.", "Only the nearest neighbours are listed, so longer bonds may be left out.", "The remaining notes are on the crystal's structure and ground state.", "The gap in r²SCAN is typically 20 to 30% too narrow, by our tests."], "caution": "Some of these results are doubtful; see the notes after them.", "values": {"stable_charges": null, "transition_levels": null, "formation_energy_with_fermi_level_at_valence_band_top_eV": null, "formation_energy_with_fermi_level_in_mid_gap_eV": null}, "structure": {"cell": {"a": 5.635, "b": 16.49, "c": 4.18}, "sites": [["Y", "4a", 0, 0.1805, 0], ["B", "4a", 0, 0.0403, 0.4118], ["O", "4a", 0, 0.0315, 0.0808], ["O", "4a", 0, 0.116, 0.5155], ["Se", "4a", 0, 0.31, 0.5076]], "relaxed_in": "r²SCAN", "starting_structure": "a calculated one from the Open Quantum Materials Database"}, "ground_state": {"method": "r²SCAN", "program": "our DFT code", "energy_above_hull_meV_per_atom": 0, "magnetic_order": "none"}, "notes_on_the_results": {"notes": ["The band edges are HSE06's, by our DFT code, 3.3 eV apart. Aligned by the mean electrostatic potential, HSE06's valence-band top lies 0.30 eV below r²SCAN's, and its conduction-band bottom 0.21 eV above r²SCAN's, whose gap is 2.78 eV with the supercell's settings. Unless it is said below, a deep level stays put while those edges move, so its depth changes by that edge's shift.", "The defect's levels aren't settled, since at a charge of +1 the whole cell rearranged. Started from the same rearrangement, the perfect supercell gains nothing that matters in PBEsol, so the rearrangement is the defect's own, and reaches too far for this cell.", "The study goes on without counting those runs of the defect, so none of the numbers below is settled. That leaves no calculated state at a charge of +1, though one there may be stable. It may lie far lower, so any formation energy below may be far too high, and any charge beyond those that were calculated is a guess. As the Fermi level rises through the gap, the defect's charge goes from 0 to −1. (0/−1) lies 0.70 eV above the valence-band top and 2.58 eV below the conduction-band bottom: its hole traps itself on a single N (one with 4 Y neighbours). That comes from the closed shell's own orbital, counted from the band edge, which avoids the self-interaction that spreads such a carrier. This level moves with that edge, so HSE06's shift is no part of its depth.", "At a charge of −1, it has 4 Y at 2.26 to 2.52 Å and 1 O at 2.77 Å, where Se had 4 Y at 2.82 to 3.01 Å and 1 O at 3.20 Å, and lies 0.6 Å off the site. At a charge of 0 the defect has the trapped hole. 64% of its orbital is on one N, with 14% in all on two Y nearby. The N's 4 bonds to Y, of 2.26 to 2.52 Å, lengthen by between 0.11 and 0.20 Å.", "Formation energy, not settled: 3.76 eV with the Fermi level in mid-gap (4.71 eV at the valence-band top and 2.12 eV at the conduction-band bottom), under the conditions of growth that favour the defect most, with chemical potentials, counted from the elements at 0 K, of −1.32 eV for N and 0.00 eV for Se, in equilibrium with elemental Se, solid Y₂Se₃ from the Materials Project, solid BN from the Materials Project and solid YBO₃ from the Materials Project.", "At a charge of 0 the defect can capture an electron from the conduction-band bottom, which frees 2.58 eV. Its luminescence isn't settled, since its levels aren't, so these numbers are only for information. The atoms then move, by 4.0 amu^½ Å in mass-weighted distance, and give 1.02 eV to phonons, so the emission peaks at 1.56 eV. Of that relaxation, 0.33 eV is the correction for the cell's size, mostly for the ions' polarisation beyond it. The motion and its forces are only those within the cell. By the forces that set off that motion, the phonons' mean energy is 34 meV, and so the Huang–Rhys factor is 30. That makes the band 0.44 eV wide at half its height in the cold, and 0.58 eV at 300 K. The two states' parabolas cross 0.60 eV up, which is the classical barrier to capture without light. Any error in HSE06's gap passes into these energies.", "At a charge of +1 at least one starting structure didn't settle, or rearranged the whole cell, and is left out.", "These further numbers aren't settled. A state at a charge of +1 isn't counted, since the whole cell rearranged. If it is counted, then by r²SCAN's own states, at +1 and −1, without the trapped one, (+1/−1) lies 0.65 eV above the valence-band top."]}, "run_times": {"this_property": ["Our DFT code, r²SCAN single point (10 atoms, 48 k-points): 8 s on 4 vCPUs (AMD EPYC).", "Our DFT code, HSE06 single point with band energies (10 atoms, 48 k-points, bands at 2 k-points): 8.1 min on 16 vCPUs (AMD EPYC).", "Our DFT code, r²SCAN single point with band energies (10 atoms, 105 k-points, bands at 4 k-points): 11 s on 4 vCPUs (AMD EPYC).", "Our DFT code, r²SCAN DFPT Γ-point phonons, permittivity and Born charges with their ground state (10 atoms, 48 k-points, further k-points of its own for the field's response): 30 s on 16 vCPUs (AMD EPYC).", "pydefect, finite-size charge corrections, 19 runs: 2 to 5 s each on 4 vCPUs, summing to 51 s.", "Its runs, timed or not, include those on the perfect crystal, and any on an element, but not those behind its hull of competing phases."]}}